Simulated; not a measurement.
{"formula": "Mn2FeSnN", "space_group": "P4/mmm", "property": "Bader charges", "method": {"name": "r²SCAN, with Bader's analysis of the density", "program": "our DFT code", "known_error": "In our tests on over 100 crystals, our DFT code's and VASP's mean charges of an element differed by 0.01 e in the median, and by about 0.3 e at most, in perchlorates, where our DFT code's match a calculation with all the electrons."}, "notes": ["A Bader charge is not an oxidation state: in a salt it's usually smaller, and in an alloy it also counts how the atoms share the space.", "Our own script averages the atoms' charges, and gives any maximum of the density on a bond between two like atoms of a non-metal or metalloid to those atoms.", "Electrons between the atoms, as in an electride, count as an atom's unless the density has a maximum there.", "The values leave out spin–orbit coupling.", "The remaining notes are on the crystal's structure and ground state.", "r²SCAN can give a metal moments that are too large, or that the real one lacks, and can choose the wrong order.", "r²SCAN's large moments on Mn made several metals' volumes over 5% too large in our tests.", "r²SCAN puts the magnetic metals Cr, Fe and Co too low in energy beside many of their compounds, so this crystal's energy above the hull may be too high."], "caution": "The crystal's structure or ground state is in some doubt; see the notes after the results.", "values": {"mean_charges_e": {"Mn": 0.79, "Fe": 0.56, "Sn": -0.52, "N": -1.61}, "mean_basin_volumes_Å3": {"Mn": 11.2, "Fe": 11.6, "Sn": 22.1, "N": 10.0}}, "structure": {"cell": {"a": 4.128, "c": 3.877}, "sites": [["Mn", "2e", 0, 0.5, 0.5], ["Fe", "1a", 0, 0, 0], ["Sn", "1c", 0.5, 0.5, 0], ["N", "1b", 0, 0, 0.5]], "relaxed_in": "r²SCAN", "starting_structure": "a calculated one from the Alexandria database"}, "ground_state": {"method": "r²SCAN", "program": "our DFT code", "energy_above_hull_meV_per_atom": 95, "magnetic_order": "ferrimagnetic", "kind_of_order_is_decided_in_this_method": false}, "notes_on_the_results": {"notes": ["The remaining notes are on the crystal's structure and ground state.", "The magnetic order is undecided, since most of the net moment is that of Fe spins, alone or in chains or layers, on which the other spins' couplings largely cancel, and no order was obtained that differs only in that these alternate.", "In its magnetic order, a distortion strains the crystal by up to 0.8%, which is averaged out in the structure that is given."]}, "run_times": {"this_property": ["Our DFT code, r²SCAN single point with Bader charges (5 atoms, 1,296 k-points, spin-polarised): 67 s on 4 vCPUs (Intel Xeon)."]}}